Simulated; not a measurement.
{"formula": "HfZr2O", "space_group": "Pnna", "property": "orbital make-up of the electronic states", "method": {"name": "r²SCAN, with Löwdin's projections of the states", "program": "our DFT code", "known_error": "In our tests on 61 crystals, our DFT code and VASP agreed within 0.05 eV on a centre and 1 point on a share nine times in ten, but another choice of orbitals often changes a share by 10 to 60% of itself, and typically moves a centre by 0.1 eV, or by 0.3 for an early metal's d and 0.7 for a metal's p."}, "notes": ["Our DFT code projects the states on free atoms' orbitals, made orthogonal by Löwdin's method, and our own script averages over energy, so counts and shares are approximate.", "A shell's centre is the mean energy of the middle 80% of its filled states, over all its element's atoms, and its marks are the means around their 10% and 90% points. Its count includes its share of the bonds, so a formally empty shell has one too.", "What a shell has below the lowest energy that is counted, as in the 2s bands of N, O and F, is left out, so its count can be short.", "Energies are from the Fermi level, and states are counted down to −12 eV. A shell may have gaps between its marks, so its centre is a mean and needn't be a level. Weight in a distant band can pull a mark far out, and the centre too.", "Densities of states are of both spins, and are converged to about 5%, except beside narrow peaks and in dips. Those at the Fermi level are averaged over about 0.1 eV, so beside a steep edge they take in its tail.", "The rest of the states lies in shells that aren't named, such as most elements' outer s, or in no orbital, as between the atoms. Most metals' empty p shells aren't projected on, so their neighbours' counts and shares take in part of that weight.", "These states are calculated without spin–orbit coupling, which would split Hf 5d."], "structure": {"cell": {"a": 5.652, "b": 5.163, "c": 9.758}, "sites": [["Hf", "4d", 0.0965, 0.25, 0.25], ["Zr", "8e", 0.0798, 0.2448, 0.583], ["O", "4c", 0.25, 0, 0.0829]], "relaxed_in": "r²SCAN", "starting_structure": "a calculated one from the Alexandria database"}, "values": {"filled_shells": {"Hf 5d": {"electrons_per_atom": 2.8, "centre_eV": -1.82, "lower_mark_eV": -5.9, "upper_mark_eV": -0.5}, "Zr 4d": {"electrons_per_atom": 2.9, "centre_eV": -1.71, "lower_mark_eV": -5.6, "upper_mark_eV": -0.5}, "O 2p": {"electrons_per_atom": 4.8, "centre_eV": -7.23, "lower_mark_eV": -7.8, "upper_mark_eV": -5.7}}, "states_at_the_fermi_level_per_eV_per_atom": 0.42, "mean_states_per_eV_per_atom_in_ranges_from_the_fermi_level": {"−1.5 to 0 eV": 0.82, "−0.3 to 0 eV": 0.47, "0 to 0.3 eV": 0.46, "0 to 1.5 eV": 0.71}, "shares_at_the_fermi_level_percent": {"Zr 4d": 62, "Hf 5d": 26, "O 2p": 2, "the rest": 10}, "states_at_the_fermi_level_per_eV_per_atom_of_its_element": {"Hf 5d": 0.43, "Zr 4d": 0.52, "O 2p": 0.028}}, "ground_state": {"method": "r²SCAN", "program": "our DFT code", "energy_above_hull_meV_per_atom": 21, "magnetic_order": "none"}, "notes_on_the_results": {"notes": ["Within 1.5 eV of the Fermi level the density of states, per eV and atom and averaged over about 0.1 eV, is highest (1.22) at −1.35 eV. It stays above half of that from −2.38 to −0.63 eV, which reaches beyond those 1.5 eV. Within 1.5 eV of the Fermi level it is lowest (0.42) at the Fermi level."]}, "run_times": {"this_property": ["Our DFT code, r²SCAN single point with density of states (16 atoms, 196 k-points, 1,092-point k-mesh for the density of states): 53 s on 16 vCPUs (AMD EPYC)."]}}